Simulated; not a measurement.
{"formula": "Sr3MgIrO6", "space_group": "R-3c", "property": "Bader charges", "method": {"name": "r²SCAN, with Bader's analysis of the density", "program": "our DFT code", "known_error": "In our tests on over 100 crystals, our DFT code's and VASP's mean charges of an element differed by 0.01 e in the median, and by about 0.3 e at most, in perchlorates, where our DFT code's match a calculation with all the electrons."}, "notes": ["A Bader charge is not an oxidation state: in a salt it's usually smaller, and in an alloy it also counts how the atoms share the space.", "Our own script averages the atoms' charges, and gives any maximum of the density on a bond between two like atoms of a non-metal or metalloid to those atoms.", "The values leave out spin–orbit coupling.", "The remaining notes are on the crystal's structure and ground state.", "The ground state's two gaps alone don't show whether spin–orbit coupling has inverted the bands.", "The magnetic orders were compared without spin–orbit coupling, which is strong on Ir, and can change which is lowest.", "r²SCAN can choose the wrong magnetic order, or give one to a crystal that really has none."], "caution": "The crystal's structure or ground state is in some doubt; see the notes after the results.", "structure": {"cell": {"a": 9.643, "c": 11.097}, "sites": [["Sr", "18e", 0.3649, 0, 0.25], ["Mg", "6a", 0, 0, 0.25], ["Ir", "6b", 0, 0, 0], ["O", "36f", 0.0205, 0.1718, 0.3847]], "relaxed_in": "r²SCAN", "starting_structure": "a calculated one from the Materials Project"}, "values": {"mean_charges_e": {"Sr": 1.58, "Mg": 1.74, "Ir": 1.59, "O": -1.35}, "mean_basin_volumes_Å3": {"Sr": 16.0, "Mg": 5.1, "Ir": 11.8, "O": 14.0}}, "ground_state": {"method": "r²SCAN", "program": "our DFT code", "energy_above_hull_meV_per_atom": 0, "magnetic_order": "ferromagnetic", "kind_of_order_is_decided_in_this_method": false}, "notes_on_the_results": {"notes": ["The remaining notes are on the crystal's structure and ground state.", "The magnetic order is undecided, since the lowest states are too close to rank with confidence.", "A distortion to a lower symmetry strains the crystal by up to 1.1% and shifts atoms by up to 0.05 Å, which is averaged out in the structure that is given.", "Without a U, the gap in r²SCAN of a compound with moments on an open d shell can be several times too narrow."]}, "run_times": {"this_property": ["Our DFT code, r²SCAN single point with Bader charges (44 atoms, 256 k-points, spin-polarised): 4.5 min on 16 vCPUs (AMD EPYC)."]}}